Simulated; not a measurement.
{"formula": "Zr5Si4", "space_group": "P4_12_12", "property": "dilute substitutional solute", "of": {"solute": "V"}, "method": {"name": "r²SCAN supercell, relaxed in a fixed cell and corrected for its strain", "program": "dft", "known_error": "In pure non-magnetic metals, plain r²SCAN missed 22 measured heats of solution by 0.13 eV on average and up to 0.5, 32 changes of volume by 0.6 Å³ and up to 3.8, with transition metals' the worst, and 18 bindings with a vacancy by 0.07 eV and up to 0.2, and all three heats at saturation were 0.3 to 0.7 eV too high; no compound was checked."}, "notes": ["One atom of V took the place of one of Zr or Si in a supercell of 72 atoms that repeats every 10.1 Å, and the atoms were relaxed in the fixed cell. Each of five unlike sites was calculated.", "An element's sites are numbered in the order in which the structure lists them."], "values": {"replaces": "Zr", "site": ["Zr", "4a", 0.1758, 0.1758, 0], "heat_of_solution_from_its_element_eV": -0.05, "chemical_potential_of_the_replaced_atom_for_that_heat_from_its_element_eV": -0.72, "heat_of_solution_at_saturation_eV": 0.41, "change_of_volume_Å3_per_solute_atom": -10.2}, "structure": {"cell": {"a": 7.14, "c": 13.063}, "sites": [["Zr", "4a", 0.1758, 0.1758, 0], ["Zr", "8b", 0.0009, 0.6485, 0.714], ["Zr", "8b", 0.0012, 0.855, 0.1233], ["Si", "8b", 0.052, 0.3, 0.8116], ["Si", "8b", 0.1479, 0.7951, 0.9279]], "relaxed_in": "r²SCAN", "starting_structure": "a calculated one from the Materials Project"}, "ground_state": {"method": "r²SCAN", "program": "dft", "energy_above_hull_meV_per_atom": 0, "magnetic_order": "none"}, "notes_on_the_results": {"notes": ["Its heat of solution on Zr1 is −0.05 eV, counted from bcc V (space group Im-3m), so dissolving it gives off heat. That is for the growth of the host that favours the solute most, with a chemical potential, counted from the element at 0 K, of −0.72 eV for Zr, in equilibrium with solid ZrSi from the Materials Project and solid Zr₃Si₂ from the Materials Project. The heat would be 0.05 eV on Zr3, 1.50 eV on Zr2, 1.77 eV on Si2 and 2.07 eV on Si1, in the growth that favours each. At saturation the heat on Zr1 is 0.41 eV, with chemical potentials, counted from the elements at 0 K, of −0.47 eV for V and −0.72 eV for Zr, in equilibrium with solid ZrSi from the Materials Project, solid Zr₃Si₂ from the Materials Project and solid ZrVSi from the Materials Project. The higher the heat at saturation, the less dissolves.", "With the V on Zr1, relaxing moves the nearest atoms: 6 Si by 0.06 Å inwards on average; 6 Zr by 0.04 Å inwards. The V stays on the site, and as nearest neighbours has 6 Si at 2.67 to 2.85 Å and 6 Zr at 3.03 to 3.28 Å. By the cell's stress and the host's bulk modulus, each atom of V would shrink the crystal by 10.2 Å³, or 55% of a mean atom's volume. For the fixed cell's strain, 0.02 eV has been taken off its energy there. The V has next to no moment.", "On Zr3 the V would change the volume by −11.0 Å³, has next to no moment, and has 6 Si at 2.56 to 2.67 Å and 2 Zr at 3.01 Å. On Zr2 it would change the volume by −4.4 Å³, has a moment of 1.80 μB, and has 7 Si at 2.69 to 3.38 Å and 2 Zr at 3.19 Å. On Si2 it would change the volume by +3.1 Å³, has a moment of 1.50 μB, and has 1 Si at 2.56 Å and 8 Zr at 2.58 to 3.05 Å. On Si1 it would change the volume by +3.9 Å³, has a moment of 1.42 μB, and has 1 Si at 2.55 Å and 7 Zr at 2.69 to 2.92 Å.", "No site between the atoms was calculated. Each cell was relaxed again after the V had been pushed 0.3 Å off its place, so that no symmetry could hold it. That gained no more than 0.02 eV. A lower form may still have been missed. Zero-point motion and the entropy of vibrations are left out."]}, "run_times": {"this_property": ["Choice of a supercell: 2 s on 16 vCPUs (AMD EPYC).", "r²SCAN single point, 3 runs (36 atoms, 192 k-points): 95 s to 2.1 min each on 4 vCPUs (Intel Xeon 6975P-C), summing to 5.6 min.", "r²SCAN single point, 10 runs (72 atoms): from 97 s (18 k-points, spin-polarised) to 12 min (96 k-points, spin-polarised) on 16 vCPUs (AMD EPYC), summing to 48 min.", "r²SCAN relaxation in a fixed cell, 22 runs (72 atoms, 18 k-points): from 46 s (4 steps) to 5.4 min (spin-polarised, 5 steps) on 16 vCPUs, summing to 56 min.", "Together these used 28 vCPU-hours.", "Its runs, timed or not, include those on the perfect crystal, but not any shared ones behind its elements' energies and its competing phases."]}}